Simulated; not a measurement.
{"formula": "TaMnB3", "space_group": "Cmcm", "property": "relaxed structure and formation energy", "method": {"name": "r²SCAN", "program": "dft", "known_error": "On magnetic metals in our tests, it missed measured formation enthalpies by 0.08 eV per atom and volumes by 2% on average. Its competing phases and elements may have used any of our builds. Put on one zero, their energies agreed within 0.13 meV per atom in nine of ten, but about one magnetic run in fifty ended in another state."}, "notes": ["A learned potential took the relaxation's first steps, and DFT finished it. No distortion of lower symmetry was looked for, except any that an order of spins or orbitals brings, so the crystal may be unstable against one.", "The values with spin–orbit coupling rest on a further run, with no atom moved and the spins started along c. All the others leave it out.", "The hull is built from a list of measured and predicted phases of these elements, in the same method. Most of those were relaxed by a learned potential and then loosely by DFT, which in a few left the potential's cell as it was.", "In our tests the cohesive energies of 22 transition metals missed by 0.4 eV per atom on average, and a compound carries its elements' errors in proportion.", "The states at the Fermi level are averaged over about 0.1 eV.", "A label such as B1 counts that element's sites, in the structure's order.", "The formation energy is relative to bcc Ta, antiferromagnetic δ-Mn (lower in r²SCAN than its usual form) and α-rhombohedral B.", "Our list of phases has no other structure of this formula, so none was compared.", "r²SCAN can give a metal moments that are too large, or that the real one lacks, and can choose the wrong order."], "structure": {"cell": {"a": 3.197, "b": 18.258, "c": 3.049}, "sites": [["Ta", "4c", 0, 0.0739, 0.25], ["Mn", "4c", 0, 0.7943, 0.25], ["B", "4c", 0, 0.3749, 0.25], ["B", "4c", 0, 0.4752, 0.25], ["B", "4c", 0, 0.677, 0.25]], "relaxed_in": "r²SCAN", "before_relaxation": {"source": "a calculated one from the Open Quantum Materials Database", "space_group": "Cmcm", "cell": {"a": 3.204, "b": 18.177, "c": 3.055}, "sites": [["Ta", "4c", 0, 0.0753, 0.25], ["Mn", "4c", 0, 0.7952, 0.25], ["B", "4c", 0, 0.3734, 0.25], ["B", "4c", 0, 0.475, 0.25], ["B", "4c", 0, 0.679, 0.25]]}}, "values": {"formation_energy_eV_per_atom": -0.627, "energy_above_hull_meV_per_atom": 16, "cohesive_energy_eV_per_atom": 6.58, "band_gap_eV": 0.0, "states_at_fermi_level_per_eV_per_atom": 0.26, "unenhanced_sommerfeld_coefficient_mJ_per_K2_per_mol_of_atoms": 0.62, "density_g_per_cm3": 10.01, "volume_Å3_per_atom": 8.9, "magnetic_order": "antiferromagnetic", "kind_of_order_is_decided_in_this_method": true, "net_moment_μB_per_formula_unit": 0.0, "formation_energy_with_spin_orbit_eV_per_atom": -0.623, "band_gap_with_spin_orbit_eV": 0.0, "states_at_fermi_level_with_spin_orbit_per_eV_per_atom": 0.27, "dimensions_of_bonding": 3, "is_polar": false, "nearest_neighbours_Å": {"B–B": 1.77, "Mn–B": 2.14, "Ta–B": 2.38}, "neighbours": {"Ta": "12 B at 2.38 to 2.47 Å, 2 Mn at 2.85 Å and 6 Ta (2 at 3.05, 2 at 3.10 and 2 at 3.20 Å)", "Mn": "7 B (1 at 2.14, 2 at 2.17 and 4 at 2.27 Å), 6 Mn (4 at 2.74 and 2 at 3.05 Å) and 2 Ta at 2.85 Å", "B1": "3 B (2 at 1.79 and 1 at 1.83 Å), 2 Mn at 2.17 Å and 4 Ta at 2.40 Å", "B2": "3 B (2 at 1.77 and 1 at 1.83 Å) and 6 Ta (4 at 2.38 and 2 at 2.41 Å)", "B3": "2 B at 1.79 Å (116° apart), 5 Mn (1 at 2.14 and 4 at 2.27 Å) and 2 Ta at 2.47 Å"}, "lowest_mixture_of_other_formulas": [{"formula": "TaMn2B4", "space_group": "Immm", "share_of_atoms": 0.7, "formation_energy_eV_per_atom": -0.599, "structure_is_from": "the Materials Project"}, {"formula": "Ta5B12", "space_group": "R-3m", "share_of_atoms": 0.212, "formation_energy_eV_per_atom": -0.711, "structure_is_from": "our own calculations"}, {"formula": "Ta3B4", "space_group": "Immm", "share_of_atoms": 0.087, "formation_energy_eV_per_atom": -0.827, "structure_is_from": "the Materials Project"}], "energy_above_that_mixture_meV_per_atom": 16}, "notes_on_the_results": {"notes": ["The relaxed crystal is itself among the listed phases, one from OQMD.", "Its electrons could fill whole bands, but these overlap the next by at least 1.13 eV."]}, "run_times": {"relaxation_and_ground_state": ["The learned potential PET-OMat, first guess at the structure, which DFT may not use (10 atoms): 10 s on 4 vCPUs (AMD EPYC).", "r²SCAN single point, 9 runs (10 atoms): from 6 s (336 k-points, light settings) to 15 s (336 k-points, spin-polarised, light settings) on 4 vCPUs (AMD EPYC), summing to 95 s.", "r²SCAN single point, 11 runs (spin-polarised): from 8 s (20 atoms, 168 k-points, light settings) to 16 s (20 atoms, 480 k-points) on 16 vCPUs (AMD EPYC), summing to 2.3 min.", "r²SCAN relaxation, 6 runs: from 9 s (10 atoms, 384 k-points, 7 steps) to 28 s (20 atoms, 480 k-points, spin-polarised, 5 steps) on 16 vCPUs (AMD EPYC), summing to 2.0 min.", "r²SCAN single point with band energies (20 atoms, 480 k-points, bands at 258 k-points, spin-polarised): 31 s on 16 vCPUs (AMD EPYC).", "r²SCAN single point with density of states (20 atoms, 98 k-points, 784-point k-mesh for the density of states, spin-polarised): 19 s on 16 vCPUs (AMD EPYC).", "r²SCAN+SOC single point with density of states (20 atoms, 98 k-points, 784-point k-mesh for the density of states): 53 s on 16 vCPUs (AMD EPYC).", "Together these used 1.7 vCPU-hours."]}}